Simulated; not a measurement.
{"formula": "Ca3In2Si3O12", "space_group": "Ia-3d", "property": "point defect", "of": {"defect": "interstitial H"}, "method": {"name": "r²SCAN supercell at one k-point, searched from several starting structures in PBEsol, corrected for its size, and set against HSE06's band edges", "program": "VASP 6.6.1, with our DFT code for the band edges and the permittivity, and pydefect 0.10.1 for the correction", "known_error": "Hydrogen's levels were 0.07 eV from measured ones on average in eight semiconductors, though in wide gaps it came out deep where a shallow state is also seen; formation energies were 0.5 eV off for Schottky and Frenkel pairs, nearly all in halides, and a like calculation of neutral oxygen vacancies was 0.8 eV off."}, "notes": ["Charges from +1 to −1 were calculated, in a supercell of 80 atoms whose images lie 10.7 Å apart. There, at one mean-value k-point, away from Γ, VASP relaxed ten defect structures with PBEsol, and then, with r²SCAN, the best at each charge that the defect held. A relaxation stops, often at its first step in the second functional, once it is predicted to gain under 4 meV more in the first or 8 meV in the second, and that gain is counted. One that runs out of steps may have up to 50 meV left. The size correction (after Kumagai and Oba) uses a static permittivity of 9.6.", "Only its likeliest places were calculated, so a lower one may have been missed. Only the nearest neighbours are listed, so longer bonds may be left out. HSE06 often makes so wide a gap too narrow, by a few tenths of an eV or, in the widest, by over 2 eV, so levels may lie further from one edge or both than is given, and one just inside the true gap may be missed. The edges' error also passes into the formation energies of charged states, and of those with a shallow or localised carrier.", "The remaining notes are on the crystal's structure and ground state.", "The gap in r²SCAN is typically 20 to 30% too narrow, by our tests."], "caution": "Some of these results are doubtful; see the notes after them.", "structure": {"cell": {"a": 12.331}, "sites": [["Ca", "24c", 0.125, 0, 0.25], ["In", "16a", 0, 0, 0], ["Si", "24d", 0.375, 0, 0.25], ["O", "96h", 0.0404, 0.0528, 0.6611]], "relaxed_in": "r²SCAN", "starting_structure": "a calculated one from the Materials Project"}, "values": {"host_band_gap_eV": 5.66, "stable_charges": [1, -1], "transition_levels": [{"charges": "+1/-1", "above_valence_band_eV": 3.99, "below_conduction_band_eV": 1.68}], "formation_energy_with_fermi_level_at_valence_band_top_eV": {"+1": -1.68, "-1": 6.3}, "formation_energy_with_fermi_level_in_mid_gap_eV": 1.15, "growth_for_these_energies": {"favours_the_defect": "most", "chemical_potentials_from_elements_at_0_K_eV": {"H": -0.71}, "in_equilibrium_with": ["H₂ gas at 1000 K and 1 bar"]}}, "ground_state": {"method": "r²SCAN", "program": "our DFT code", "energy_above_hull_meV_per_atom": 0, "magnetic_order": "none"}, "notes_on_the_results": {"notes": ["Aligned by the mean electrostatic potential, HSE06's valence-band top lies 0.81 eV below r²SCAN's, and its conduction-band bottom 0.27 eV above r²SCAN's, whose gap is 4.59 eV with the supercell's settings. Unless it is said below, a deep level stays put while those edges move, so its depth changes by that edge's shift.", "The level (+1/−1) takes more than one electron at once (negative U), and there the charge 0 lies 0.93 eV higher with its electron self-trapped (and its self-interaction taken out).", "At a charge of +1, it has 1 O at 1.08 Å. At a charge of −1, it has 3 Ca at 2.06 Å and 6 O at 2.37 to 2.40 Å.", "These further numbers aren't settled. The distortion that traps the electron costs 1.54 eV, so that its light would peak at 3.38 eV.", "With the Fermi level at the valence-band top, the formation energy is 3.24 eV at a charge of 0. By these runs that charge is never stable.", "H₂ is taken as no richer than at 1000 K and 1 bar, and all else is at 0 K. Steam and hydrogen's other gaseous compounds are counted only as solids at 0 K, so in a crystal that hydrogen reduces easily the true formation energy is higher. With the Fermi level less than 1.68 eV above the valence-band top its energy is below zero, so it would form until it had pushed the Fermi level back."]}, "run_times": {"this_property": ["Our DFT code, r²SCAN single point (80 atoms, 3×3×3 k-mesh): 11 s on 16 vCPUs (AMD EPYC).", "Our DFT code, HSE06 single point (80 atoms, 2×2×2 k-mesh): 2.9 min on 32 vCPUs (AMD EPYC).", "Our DFT code, r²SCAN single point with band energies (80 atoms, 3×3×3 k-mesh, bands at 4 k-points): 12 s on 16 vCPUs (AMD EPYC).", "Our DFT code, r²SCAN DFPT Γ-point phonons, permittivity and Born charges with their ground state (80 atoms, 3×3×3 k-mesh, further k-points of its own for the field's response): 5.4 min on 16 vCPUs (AMD EPYC).", "pydefect, finite-size charge corrections, 17 runs: 2 to 3 s each on 4 vCPUs (AMD EPYC), summing to 41 s.", "Its runs, timed or not, include those on the perfect crystal, and any on an element, but not those behind its hull of competing phases."]}}